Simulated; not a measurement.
{"material": "rutile TiO₂ with 1 Hf for Ti in 8 formula units, stress-free", "wanted": "its permittivity, soft modes and gap, as a capacitor's dielectric", "series": ["rutile TiO₂ with 1 M for Ti in 8 formula units, stress-free: M changes", "rutile TiO₂ with n times 1 Hf for Ti, in the lowest arrangement found, stress-free: the share changes", "rutile TiO₂ with n times 1 Hf for Ti, with its cations in a quasi-random order, stress-free: the share changes"], "method": "Plane-wave PAW DFT in VASP 6.6.1 (a patched build, r10), at 0 K and without spin, in a neutral periodic cell, Ti₇HfO₁₆. It has a cutoff of 600 eV, mostly the GW potentials, a correction for Pulay stress, and 16 k-points, moved a quarter of a step off Γ. The learned potential PET-MAD searched for distortions from 34 shaken starts, and PBEsol relaxed its lowest minimum. Each functional relaxed the atoms and the lattice itself, and went on downhill wherever a vibration at Γ was unstable, alone or with a strain, whose stiffness was taken from the learned potential. So only distortions with this cell's period were tried. Force constants are by central differences: along all 69 directions in PBEsol, and along the soft and polar ones (11 in r²SCAN+rVV10 and 14 in the LDA) in the others, with PBEsol's between the rest. Optical permittivities and Born charges are by perturbation theory, which VASP doesn't have for meta-GGAs. So each permittivity that is labelled r²SCAN+rVV10 has that functional's structure and forces, but PBEsol's optical part and Born charges on that structure. For fields of 1 MV/cm, the atoms are relaxed at fixed strain under the field's forces on their zero-field Born charges, with the symmetry that the field leaves. Gaps are on a finer mesh through Γ. A hybrid's is for the r²SCAN+rVV10 structure, as PBEsol's gap there plus the hybrid's change from it on a coarse mesh. The dielectric-dependent hybrid is PBE0 with its share of exact exchange set to 1 over PBEsol's mean optical permittivity there.", "definitions": "Permittivities are relative and at fixed strain, for one domain with classical ions at 0 K, and have no part from moving walls, hopping defects or carriers. a, b and c are the conventional axes of the ideal rutile structure, as this cell deforms them. Where it shears them, values along a, b and c are along the three perpendicular directions that lie nearest to them. A mean is a third of the trace. A numerical range is for every force constant being 0.1 eV/Å² stiffer or softer, and a permittivity is given as over a value where a direction that carries a dipole is too flat to resolve. The permittivity between two fields is the change in electric displacement over the change in field, each applied to the relaxed cell. An axis's soft mode is the lowest transverse vibration that gives at least a tenth of the ions' permittivity along it, or else the one that gives most. Where several give about a tenth, a slight change in the forces can change which that is. A negative frequency is an imaginary one. A polar distortion is one that allows a polarisation which the ions on their ideal sites wouldn't, and may be only a dopant's off-centring. Shifts are from the nearest ideal sites, less the anions' mean shift. Their polarisation has no part from the electrons, and includes that of the atoms that move around a dopant or vacancy, which isn't ferroelectricity. Space groups hold within 0.012 Å, and coordinations are Hoppe's effective ones. A cell's framework is the bonds of the cations on Ti's sites, up to 1.3 times each one's mean length. The cell counts as its phase while it keeps most of the ideal framework's bonds, gains few others, and keeps roughly its shape, so it may be tilted, distorted, or rebuilt around a dopant.", "known_errors": ["Against measurements, where the first method is judged by marks that were set beforehand. In these checks alone, a cell with any polar distortion counts as having a 1/ε of 0, since none of the measured crystals is ferroelectric.", "1/ε of rutile, anatase, SnO₂ and GeO₂ at room temperature, in r²SCAN+rVV10, PBEsol and the LDA: 7 values are off by a mean 27%, 31% and 21%, or with signs −23%, −31% and −19% (mark 20%). That misses.", "1/ε of rutile, titanates and BaZrO₃ under 50 K, in r²SCAN+rVV10, PBEsol and the LDA: 6 values are off by a mean 32%, 49% and 31%, or with signs −27%, −49% and −2.7% (mark 20%). That misses.", "1/ε between undoped oxides or their axes, in r²SCAN+rVV10, PBEsol and the LDA: 20 changes are off by 23%, 24% and 26% of their mean size (mark 50%); the sign is right in 20, 20 and 20 of 20 (mark 80%). That passes. Scored again afterwards, with each polar cell's own permittivity: 20 changes are off by 24%, 26% and 26% of their mean size; the sign is right in 20, 19 and 20 of 20.", "1/ε with doping or alloying, in rutile, perovskites and MgO, where Al in rutile has only a sign, in r²SCAN+rVV10, PBEsol and the LDA: 7 changes are off by 132%, 122% and 136% of their mean size (mark 50%); the sign is right in 8, 5 and 7 of 10 (mark 80%). That misses. Scored again afterwards, with each polar cell's own permittivity: 7 changes are off by 62%, 72% and 63% of their mean size; the sign is right in 8, 6 and 7 of 10.", "SrTiO₃'s permittivity between ±1 MV/cm at room temperature, from a fit that is probably extrapolated, and which of two directions in rutile a field lowers more, in r²SCAN+rVV10, PBEsol and the LDA: 1 value is off by 39%, 54% and 17%, or with signs 39%, 54% and 17% (mark 30%); the sign is right in 1, 1 and 1 of 1 (mark 100%). That misses.", "Undoped oxides' soft modes at room temperature, in r²SCAN+rVV10, PBEsol and the LDA: 11 values are off by a mean 17%, 27% and 15%, or with signs −14%, −27% and −9% (mark 15%). That misses.", "Undoped oxides' lattice constants at room temperature, in r²SCAN+rVV10, PBEsol and the LDA: 12 values are off by a mean 0.2%, 0.3% and 1.2%, or with signs −0.2%, −0.3% and −1.2% (mark 0.5%). That passes.", "Undoped oxides' optical permittivity, which for the first method is PBEsol's on its structure, in r²SCAN+rVV10, PBEsol and the LDA: 7 values are off by a mean 15%, 16% and 15%, or with signs 15%, 16% and 15% (mark 10%). That misses.", "Undoped oxides' gaps, mostly optical ones, in HSE06, the dielectric-dependent hybrid, r²SCAN+rVV10, PBEsol and the LDA: 18 values are off by a mean 8%, 6%, 29%, 42% and 40%, or with signs −2.6%, 3.0%, −29%, −42% and −40% (mark 10%); 11 changes are off by 38%, 20%, 38%, 48% and 43% of their mean size (mark 50%); the sign is right in 10, 11, 10, 9 and 10 of 11 (mark 80%). That passes.", "Undoped rutile TiO₂ is much too soft here. Its permittivity in r²SCAN+rVV10 is about 270 along a and 440 along c, against a measured 90 and 167 at room temperature, and 115 and 251 at 4 K (Samara and Peercy). So it probably turns polar too readily with strain or dopants. In PBEsol even the stress-free crystal distorts, by its vibration at (½, ½, ¼), which the real one doesn't.", "A ferroelectric cell's permittivity is that of one frozen domain. So a dopant or strain that makes it more polar can lower it here, and yet raise it at room temperature, by bringing the Curie point nearer. No such permittivity has a check against measurements.", "A finer k-mesh moved a soft mode's force constant by up to 0.1 eV/Å² in rutile, anatase and SrTiO₃, which is about 3% of a permittivity of 100, and 30% of one of 1,000. Equivalent axes can differ by as much. Four cases were repeated whole on finer meshes, which moved their gaps by under 1%.", "In the first 63 repeats in Quantum ESPRESSO, with other potentials, PBEsol's 1/ε differed by a median 3%. Soft crystals differed more: KTaO₃'s permittivity was about 330 here and 2,500 there, and BaO's 109 and 75.", "A doped cell is one arrangement, and not an average over them. So the arrangement, and the cell's shape, can decide the sign of a change, and of a trend with the share.", "The learned potential slightly favours polar forms. Of the first 135 cells that were searched again from another seed, two ended lower, by 1 and 4 meV per formula unit. "], "static_permittivity_along_a_b_c": {"r²SCAN+rVV10": [176, 176, 245], "PBEsol": [206, 206, 318], "LDA": [170, 170, 223]}, "mean_static_permittivity": {"r²SCAN+rVV10": 199, "PBEsol": 243, "LDA": 188}, "principal_static_permittivities": {"r²SCAN+rVV10": [158, 181, 259], "PBEsol": [152, 243, 335], "LDA": [139, 169, 256]}, "optical_permittivity_along_a_b_c": {"PBEsol on the r²SCAN+rVV10 structure": [6.8, 6.8, 8.11], "PBEsol": [6.69, 6.69, 8.05], "LDA": [6.9, 6.9, 8.19]}, "along c (the most polarisable axis in PBEsol)": {"static_permittivity's_numerical_range": {"r²SCAN+rVV10": [227, 269], "PBEsol": [284, 364], "LDA": [209, 240]}, "permittivity_between_fields_of_±1_MV_per_cm": {"r²SCAN+rVV10": 212, "PBEsol": 251, "LDA": 202}, "polarisation_gained_in_each_field_uC_per_cm2": {"r²SCAN+rVV10": [18.67, 18.67], "PBEsol": [22.13, 22.13], "LDA": [17.82, 17.82]}, "energy_stored_in_each_field_J_per_cm3": {"r²SCAN+rVV10": [8.66, 8.66], "PBEsol": [9.9, 9.9], "LDA": [8.46, 8.46]}}, "soft_mode_along_a_b_c_per_cm": {"r²SCAN+rVV10": [52, 52, 77], "PBEsol": [43, 43, 68], "LDA": [49, 49, 84]}, "its_share_of_the_ions'_permittivity": {"r²SCAN+rVV10": [0.28, 0.28, 0.55], "PBEsol": [0.2, 0.2, 0.63], "LDA": [0.35, 0.35, 0.46]}, "the_cell's_lowest_and_highest_optical_vibration_per_cm": {"PBEsol": [43, 807]}, "gap_eV": {"r²SCAN+rVV10": 2.34, "PBEsol": 1.99, "LDA": 1.94, "HSE06": 3.54, "dielectric-dependent hybrid": 3.23}, "dielectric-dependent_hybrid's_share_of_exact_exchange": 0.138, "space_group": {"r²SCAN+rVV10": "C2/m", "PBEsol": "C2/m", "LDA": "C2/m"}, "a_b_c_A": {"r²SCAN+rVV10": [4.621, 4.621, 2.987], "PBEsol": [4.631, 4.631, 2.977], "LDA": [4.587, 4.587, 2.955]}, "angles_deg": {"r²SCAN+rVV10": [90.0, 90.0, 90.5], "PBEsol": [90.0, 90.0, 90.7], "LDA": [90.0, 90.0, 90.4]}, "volume_per_formula_unit_A3": {"r²SCAN+rVV10": 31.88, "PBEsol": 31.92, "LDA": 31.09}, "mean_polar_shift_of_Ti_along_a_b_c_A": {"r²SCAN+rVV10": [0.0, 0.0, 0.0], "PBEsol": [0.0, 0.0, 0.0], "LDA": [0.0, 0.0, 0.0]}, "what_explains_them_in_r²SCAN+rVV10": {"by_element": {"Ti": {"mean_bond_A": 1.954, "shortest_bond_A": 1.88, "coordination": 5.8, "largest_shift_A": 0.14, "mean_PBEsol_born_charge_along_a_b_c_e": [6.01, 6.01, 7.38]}, "Hf": {"mean_bond_A": 2.057, "shortest_bond_A": 2.049, "coordination": 6.0, "largest_shift_A": 0.0, "mean_PBEsol_born_charge_along_a_b_c_e": [5.88, 5.88, 7.05]}, "O": {"largest_shift_A": 0.11, "mean_PBEsol_born_charge_along_a_b_c_e": [-3.0, -3.0, -3.67]}}, "framework's_bonds": {"ideal": 48, "lost": 0, "new": 0}, "valence_edge": {"over_the_mean_potential_at_the_oxygen_cores_eV": 122.71, "elements'_shares": {"O": 0.98}}, "conduction_edge": {"over_the_mean_potential_at_the_oxygen_cores_eV": 125.05, "elements'_shares": {"Ti": 0.95}}}, "changes": {"from": "rutile TiO₂, stress-free", "1000 over the mean static permittivity": {"r²SCAN+rVV10": 1.9, "PBEsol": 2.0, "LDA": 1.2, "methods_agree_on_the_sign": "yes"}, "the permittivity between fields of ±1 MV/cm along the most polarisable axis": {"r²SCAN+rVV10": -92.0, "PBEsol": -164.0, "LDA": -70.0, "methods_agree_on_the_sign": "yes"}, "the gap, in eV": {"r²SCAN+rVV10": 0.13, "PBEsol": 0.12, "LDA": 0.1, "HSE06": 0.14, "dielectric-dependent hybrid": 0.23, "methods_agree_on_the_sign": "yes"}}, "r²SCAN+rVV10_structure": {"cell_A": [[4.599, 4.599, 0.0], [4.642, -4.642, 0.0], [-4.62, 0.021, -5.973]], "fractional_positions": {"Ti": "0.3791 0.8595 0.7582; 0.8709 0.3905 0.7418; 0.2510 0.2412 0.5020; 0.6250 0.1250 0.2500; 0.9990 0.0088 0.9980; 0.7511 0.7666 0.5022; 0.4989 0.4834 0.9978", "Hf": "0.1250 0.6250 0.2500", "O": "0.3737 0.1783 0.7474; 0.3738 0.5681 0.7476; 0.0579 0.7581 0.5173; 0.4593 0.7581 0.5173; 0.1248 0.3127 0.2496; 0.1252 0.9373 0.2504; 0.1921 0.4919 0.9827; 0.8763 0.0717 0.7526; 0.8762 0.6819 0.7524; 0.5531 0.2489 0.4963; 0.9432 0.2489 0.4963; 0.6246 0.4306 0.2492; 0.3068 0.0011 0.0037; 0.6969 0.0011 0.0037; 0.6254 0.8194 0.2508; 0.7907 0.4919 0.9827"}}, "run_times": ["a search with the learned potential PET-MAD, 4 runs (24 atoms): 52 to 98 s each on 16 vCPUs (AMD EPYC, Intel Xeon).", "PBEsol relaxation in VASP, 8 runs (24 atoms): 82 to 210 s each on 16 vCPUs (AMD EPYC, Intel Xeon).", "PBEsol forces on displaced atoms in VASP, 5 runs (24 atoms): 677 to 1,347 s each on 16 vCPUs (AMD EPYC, Intel Xeon).", "r²SCAN+rVV10 relaxation in VASP, 4 runs (24 atoms): 311 to 1,061 s each on 16 vCPUs (AMD EPYC).", "PBEsol permittivity and Born charges by perturbation theory in VASP, 3 runs (24 atoms): 523 to 1,346 s each on 16 vCPUs (AMD EPYC, Intel Xeon).", "r²SCAN+rVV10 forces on displaced atoms in VASP, 6 runs (24 atoms): 422 to 974 s each on 16 vCPUs (AMD EPYC, Intel Xeon).", "r²SCAN+rVV10 relaxation under constant forces in VASP, 2 runs (24 atoms): 1,397 to 1,627 s each on 16 vCPUs (AMD EPYC).", "r²SCAN+rVV10 levels on a fine mesh in VASP (24 atoms): 707 s on 16 vCPUs (AMD EPYC).", "PBEsol relaxation under constant forces in VASP (24 atoms): 895 s on 16 vCPUs (AMD EPYC).", "PBEsol levels on a fine mesh in VASP, 5 runs (24 atoms): 166 to 405 s each on 16 vCPUs (AMD EPYC, Intel Xeon).", "LDA relaxation in VASP, 4 runs (24 atoms): 68 to 332 s each on 16 vCPUs (AMD EPYC, Intel Xeon).", "LDA forces on displaced atoms in VASP, 3 runs (24 atoms): 486 to 777 s each on 16 vCPUs (AMD EPYC).", "LDA permittivity and Born charges by perturbation theory in VASP (24 atoms): 1,055 s on 16 vCPUs (AMD EPYC).", "LDA relaxation under constant forces in VASP (24 atoms): 508 s on 16 vCPUs (Intel Xeon).", "LDA levels on a fine mesh in VASP (24 atoms): 417 s on 16 vCPUs (AMD EPYC).", "HSE06 single point in VASP, 4 runs (24 atoms): 610 to 1,134 s each on 32 vCPUs (AMD EPYC, Intel Xeon).", "dielectric-dependent hybrid single point in VASP (24 atoms): 800 s on 32 vCPUs (AMD EPYC)."]}